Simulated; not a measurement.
{"formula": "Ni5RuRh6", "space_group": "Cmmm", "property": "electric field gradients and quadrupole couplings", "method": {"name": "r²SCAN", "program": "our DFT code", "known_error": "In our tests on 74 crystals, none a known magnet or with a U, 83 quadrupole couplings lay typically 10% from the measured ones, but small ones can be far off, and in four salts with nearly degenerate d orbitals Fe's Mössbauer splittings were mostly 1.6 to 3 times too large."}, "notes": ["The gradients are for atoms at rest. Vzz is the tensor's principal value of largest size. A coupling is the size of eQVzz/h, for the isotope's tabulated quadrupole moment Q (Stone, IAEA, INDC(NDS)-0833, 2021). A site's number counts its element's sites in the structure's order.", "The gradients are those of the magnetic state, whose order, uneven filling of the orbitals or slight distortion can give a site a gradient or an asymmetry that the structure's symmetry forbids. Where it makes a site's atoms differ, the largest is given. An NQR line leaves out the hyperfine field of that order, which would split it.", "The remaining notes are on the crystal's structure and ground state.", "r²SCAN can give a metal moments that are too large, or that the real one lacks, and can choose the wrong order."], "caution": "Some of these results are doubtful; see the notes after them.", "values": {"sites": {"Ni1": {"Vzz_1e21_V_per_m2": -2.62, "asymmetry": 0.27, "Vzz_axis": "along c", "isotope": "61Ni", "quadrupole_coupling_size_MHz": 10.3, "highest_NQR_line_MHz": 5.19}, "Ni2": {"Vzz_1e21_V_per_m2": -1.75, "asymmetry": 0.17, "Vzz_axis": "along c", "isotope": "61Ni", "quadrupole_coupling_size_MHz": 6.84, "highest_NQR_line_MHz": 3.44}, "Ni3": {"Vzz_1e21_V_per_m2": 0.6, "asymmetry": 0.48, "Vzz_axis": "along c", "isotope": "61Ni", "quadrupole_coupling_size_MHz": 2.35, "highest_NQR_line_MHz": 1.22}, "Ru": {"Vzz_1e21_V_per_m2": -0.61, "asymmetry": 0.78, "isotope": "101Ru", "quadrupole_coupling_size_MHz": 6.82, "highest_NQR_line_MHz": 1.87}, "Rh1": {"Vzz_1e21_V_per_m2": -1.77, "asymmetry": 0.26}, "Rh2": {"Vzz_1e21_V_per_m2": 1.28, "asymmetry": 0.07}}}, "structure": {"cell": {"a": 3.724, "b": 11.171, "c": 7.27}, "sites": [["Ni", "2a", 0, 0, 0], ["Ni", "4i", 0, 0.3352, 0], ["Ni", "4j", 0, 0.3328, 0.5], ["Ru", "2d", 0, 0, 0.5], ["Rh", "4l", 0, 0.5, 0.2485], ["Rh", "8n", 0, 0.168, 0.2486]], "relaxed_in": "r²SCAN", "starting_structure": "a calculated one from the Alexandria database"}, "ground_state": {"method": "r²SCAN", "program": "our DFT code", "energy_above_hull_meV_per_atom": 50, "magnetic_order": "ferromagnetic"}, "notes_on_the_results": {"notes": ["At Ni3, a coarser mesh of k-points changes the gradient by 10%.", "By Löwdin's projections, Ni1's d orbitals hold 8.71 electrons, and dxy + dx²−y² − (dxz + dyz)/2 − dz² is −0.06, with z along the axis of Vzz; Ni2's d orbitals hold 8.71 electrons, and dxy + dx²−y² − (dxz + dyz)/2 − dz² is −0.01, with z along the axis of Vzz; Ni3's d orbitals hold 8.72 electrons, and dxy + dx²−y² − (dxz + dyz)/2 − dz² is +0.04, with z along the axis of Vzz. These counts move charge from anions to cations, so they compare only between sites with like neighbours, and to about 0.03 electron. A positive imbalance makes Vzz more positive, but uneven p orbitals, which aren't counted, often outweigh it.", "The gradient at Ni1, Ni2 and Ni3 is less sure than the known error says. In our repeats of gradients over 0.3 × 10²¹ V/m² that passed our other checks, our DFT code's and VASP's sizes differed by over a quarter at 17 of 48 sites of Ni and 12 of 44 of Ir, against 4% of all others.", "At Ru, Rh1 and Rh2, a coarser mesh of k-points may change the gradient by up to a quarter, or by 0.04 × 10²¹ V/m² where it is small."]}, "run_times": {"this_property": ["Our DFT code, r²SCAN single point with electric field gradients, 2 runs (12 atoms, spin-polarised): 1.9 min (600 k-points) and 2.2 min (1,152 k-points) on 16 vCPUs (Intel Xeon).", "Our DFT code, r²SCAN single point (12 atoms, 800 k-points, spin-polarised): 2.0 min on 16 vCPUs (Intel Xeon).", "Together these used 97 vCPU-minutes."]}}